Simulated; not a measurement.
{"formula": "K6Mn3Br14", "space_group": "P3", "property": "relaxed structure and formation energy", "method": {"name": "r²SCAN+U+rVV10 (U = 1.7 eV on Mn)", "program": "dft", "known_error": "On oxides and halides with a U in our tests, it missed measured formation enthalpies by 0.03 eV per atom and volumes by 2% on average. Its competing phases and elements may have used any of our builds. Put on one zero, their energies agreed within 0.13 meV per atom in nine of ten, but about one magnetic run in fifty ended in another state."}, "notes": ["A learned potential took the relaxation's first steps, and DFT finished it. No distortion of lower symmetry was looked for, except any that an order of spins or orbitals brings, so the crystal may be unstable against one.", "The hull is built from a list of measured and predicted phases of these elements, in the same method. Most of those were relaxed by a learned potential and then loosely by DFT, which in a few left the potential's cell as it was.", "The energies of the metals with a U, and of O₂, F₂ and Cl₂, each have a shift that is fitted to measured formation enthalpies.", "A label such as K1 counts that element's sites, in the structure's order.", "The formation energy is relative to bcc K, Mn's fitted energy and solid Br₂.", "Our list of phases has no other structure of this formula, so none was compared.", "In our tests on five chlorides and bromides, the gap in r²SCAN with a U was up to 1.5 eV too narrow.", "r²SCAN+U+rVV10 can choose the wrong magnetic order, or give one to a crystal that really has none."], "caution": "Some of these results are doubtful; see the notes after them.", "structure": {"cell": {"a": 11.341, "c": 6.83}, "sites": [["K", "3d", 0.045, 0.4801, 0], ["K", "3d", 0.284, 0.1967, 0.506], ["Mn", "1a", 0, 0, 0.0814], ["Mn", "1b", "1/3", "2/3", 0.5835], ["Mn", "1c", "2/3", "1/3", 0.7248], ["Br", "1a", 0, 0, 0.7178], ["Br", "1b", "1/3", "2/3", 0.2182], ["Br", "3d", 0.0707, 0.2325, 0.2155], ["Br", "3d", 0.1876, 0.7567, 0.7172], ["Br", "3d", 0.4595, 0.253, 0.9365], ["Br", "3d", 0.5335, 0.1266, 0.5168]], "relaxed_in": "r²SCAN+U+rVV10 (U = 1.7 eV on Mn)", "before_relaxation": {"source": "a calculated one from the Alexandria database", "space_group": "P3", "cell": {"a": 11.702, "c": 7.161}, "sites": [["K", "3d", 0.048, 0.4682, 0], ["K", "3d", 0.2796, 0.199, 0.5293], ["Mn", "1a", 0, 0, 0.1034], ["Mn", "1b", "1/3", "2/3", 0.5852], ["Mn", "1c", "2/3", "1/3", 0.7404], ["Br", "1a", 0, 0, 0.7549], ["Br", "1b", "1/3", "2/3", 0.2372], ["Br", "3d", 0.0607, 0.222, 0.2355], ["Br", "3d", 0.1861, 0.7425, 0.7237], ["Br", "3d", 0.4691, 0.2633, 0.941], ["Br", "3d", 0.5359, 0.1365, 0.5437]]}}, "values": {"formation_energy_eV_per_atom": -1.496, "energy_above_hull_meV_per_atom": 53, "band_gap_eV": 0.07, "gap_is_direct": false, "least_direct_gap_eV": 0.11, "density_g_per_cm3": 3.31, "volume_Å3_per_atom": 33.08, "magnetic_order": "ferromagnetic", "kind_of_order_is_decided_in_this_method": false, "net_moment_μB_per_formula_unit": 13.0, "dimensions_of_bonding": 3, "is_polar": true, "nearest_neighbours_Å": {"Mn–Br": 2.48, "K–Br": 3.2}, "neighbours": {"K1": "8 Br at 3.22 to 3.91 Å", "K2": "7 Br at 3.20 to 3.43 Å", "Mn1 and Mn2": "4 Br at 2.48 to 2.51 Å [MnBr₄ tetrahedron]", "Mn3": "6 Br (3 at 2.50 and 3 at 2.51 Å) [MnBr₆ octahedron]", "Br1, Br2, Br3, Br4 and Br5": "1 Mn at 2.48 to 2.51 Å and 3 K at 3.20 to 3.43 Å", "Br6": "1 Mn at 2.50 Å and 4 K (2 at 3.30 to 3.31 and 2 at 3.71 to 3.91 Å)"}, "lowest_mixture_of_other_formulas": [{"formula": "KMnBr3", "space_group": "Pnma", "share_of_atoms": 0.507, "formation_energy_eV_per_atom": -1.572, "structure_is_from": "the Materials Project"}, {"formula": "K4MnBr6", "space_group": "R-3c", "share_of_atoms": 0.319, "formation_energy_eV_per_atom": -1.795, "structure_is_from": "the Materials Project"}, {"formula": "KBr3", "space_group": "Pnma", "share_of_atoms": 0.174, "formation_energy_eV_per_atom": -1.036, "structure_is_by_analogy": true}], "energy_above_that_mixture_meV_per_atom": 53}, "notes_on_the_results": {"notes": ["The magnetic order is undecided, since the lowest states are too close to rank with confidence.", "The Mn ions lie on a symmetry axis and, by a rough count from the net moment, may have their d level partly filled, and no run started from a Jahn–Teller distortion that alternates from ion to ion. So r²SCAN+U+rVV10 could have missed a gap that needs such a distortion, or an order of the orbitals or charges.", "Occupations of the d shells' natural orbitals, out of 1 for each spin, with U = 1.7 eV on Mn: Mn1, majority 1.00 × 2, 0.99 × 3 and minority 0.08 × 3, 0.04 × 2; Mn2, majority 1.00 × 2, 0.99 × 3 and minority 0.08 × 3, 0.04 × 2; Mn3, majority 1.00 × 3, 0.76 × 2 and minority 0.26 × 2, 0.07 × 3.", "The electrons with a U may settle in several states, and this is the lowest that a search found in this cell.", "The band gap is indirect, from Γ to a point near k = (0.67, −0.33, 0.42). Both edges of the gap belong to the majority spin. The least direct gap within one spin lies at Γ. Here k is in the reciprocal axes of the conventional cell."]}, "run_times": {"relaxation_and_ground_state": ["The learned potential PET-OMat, first guess at the structure, which DFT may not use (23 atoms): 9 s on 4 vCPUs (AMD EPYC).", "r²SCAN+U+rVV10 single point, 22 runs (spin-polarised): from 10 s (23 atoms, 36 k-points, light settings) to 2.6 min (46 atoms, 81 k-points) on 16 vCPUs, summing to 14 min.", "r²SCAN+U+rVV10 single point, 6 runs (23 atoms, 9 k-points, spin-polarised, light settings): 28 to 77 s each on 4 vCPUs (Intel Xeon), summing to 6.0 min.", "r²SCAN+U+rVV10 relaxation, 2 runs (23 atoms, spin-polarised): 82 s (72 k-points, 2 steps) and 2.2 min (36 k-points, 7 steps) on 16 vCPUs (Intel Xeon).", "r²SCAN+U+rVV10 search for the lowest filling of the orbitals (23 atoms, 9 k-points, spin-polarised, light settings): 3.7 min on 4 vCPUs (Intel Xeon).", "r²SCAN+U+rVV10 single point with band energies, 2 runs (23 atoms, 162 k-points, spin-polarised): 45 s (bands at 10 k-points) and 77 s (bands at 61 k-points) on 16 vCPUs (AMD EPYC).", "Together these used 5.8 vCPU-hours."]}}